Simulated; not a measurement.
{"formula": "K2CrO4", "space_group": "Pnma", "property": "lattice thermal conductivity", "of": {"temperature_K": 600}, "method": {"name": "the phonons' Boltzmann equation by relaxation times, with three-phonon and isotope scattering, and wave-like tunnelling between branches, on forces from r²SCAN", "program": "The DFT code and phono3py 4.13, with our own scripts for the force constants", "known_error": "In our tests near 300 K, some in PBEsol, crystals that were too anharmonic for this method or had imaginary modes came out at 0.3 to 4 times the measured value."}, "notes": ["An element's sites are numbered in the order in which the structure lists them.", "Wavevectors q are in the reciprocal axes of the conventional cell.", "The remaining notes are on the crystal's structure and ground state.", "In a chromate or an alkali metal's vanadate, the gap in r²SCAN can be too wide, as four were by 15 to 23% in our tests."], "caution": "Some of these results are doubtful; see the notes after them.", "values": {"conductivity_W_per_m_K": null}, "structure": {"cell": {"a": 7.633, "b": 5.856, "c": 10.348}, "sites": [["K", "4c", 0.0128, 0.25, 0.198], ["K", "4c", 0.3364, 0.25, 0.9153], ["Cr", "4c", 0.2712, 0.25, 0.5781], ["O", "4c", 0.2001, 0.25, 0.4279], ["O", "4c", 0.4855, 0.25, 0.5813], ["O", "8d", 0.1959, 0.0214, 0.651]], "relaxed_in": "r²SCAN", "starting_structure": "a measured one from the Crystallography Open Database"}, "ground_state": {"method": "r²SCAN", "program": "dft", "energy_above_hull_meV_per_atom": 0, "magnetic_order": "none"}, "notes_on_the_results": {"notes": ["The conductivity isn't settled, since the fitted force constants give imaginary phonons, among them one of 8i cm⁻¹ at q = (0, 0, 1/3) (in the Brillouin zone of Pnma), moving the atoms mostly along b, with 41% of its kinetic energy on O (20% on O3 and 16% on O2), 35% on K (18% on K2 and 17% on K1) and 23% on Cr, which may be the fit's error or a real instability.", "With the imaginary modes simply left out, phono3py gives 0.56 W/(m K) at 600 K, as a mean over directions, with principal values from 0.49 to 0.59. That is by relaxation times and tunnelling, and without four-phonon scattering. It may be far off, and counts as no value. In our test in DFT, five real crystals with modes of up to 110i cm⁻¹ came out at 0.3 to 1.9 times their measured conductivities.", "Its harmonic spectrum, by frozen waves, leaves it unsettled whether any mode is imaginary. The lowest came out at 4i cm⁻¹ at q = (0, 0, 1/5)."]}, "run_times": {"this_property": ["Drawing of randomly displaced supercells: 2 s on 4 vCPUs (Intel Xeon).", "r²SCAN single point, 50 runs: from 9 s (140 atoms, 1 k-point) to 57 s (140 atoms, 6 k-points) on 16 vCPUs (AMD EPYC), summing to 17 min.", "r²SCAN single point, 4 runs (84 atoms, 2 k-points): 20 to 25 s each on 4 vCPUs (AMD EPYC), summing to 93 s.", "r²SCAN DFPT permittivity and Born charges with their ground state (28 atoms, 24 k-points, further k-points of its own for the field's response): 20 s on 16 vCPUs (AMD EPYC).", "phono3py, harmonic phonons, after a fit of force constants to given forces (28 atoms, 175 q-points): 3.0 min on 16 vCPUs (AMD EPYC).", "phono3py, phonon Boltzmann transport by relaxation times with three-phonon scattering, after a fit of force constants to given forces (28 atoms, 175 q-points): 2.9 min on 16 vCPUs (AMD EPYC).", "Together these used 6.4 vCPU-hours."]}}